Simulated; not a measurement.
{"formula": "Ti5AgSn3", "space_group": "P6_3/mcm", "property": "Bader charges", "method": {"name": "r²SCAN, with Bader's analysis of the density", "program": "our DFT code", "known_error": "In our tests on over 100 crystals, our DFT code's and VASP's mean charges of an element differed by 0.01 e in the median, and by about 0.3 e at most, in perchlorates, where our DFT code's match a calculation with all the electrons."}, "notes": ["Sites are numbered by element in the order of the structure's list, and are given only where an element's atoms differ by 0.05 e or more.", "A Bader charge is not an oxidation state: in a salt it's usually smaller, and in an alloy it also counts how the atoms share the space.", "Our own script averages the atoms' charges, and gives any maximum of the density on a bond between two like atoms of a non-metal or metalloid to those atoms.", "Electrons between the atoms, as in an electride, count as an atom's unless the density has a maximum there.", "The values leave out spin–orbit coupling.", "The remaining notes are on the crystal's structure and ground state.", "r²SCAN can give a metal moments that are too large, or that the real one lacks, and can choose the wrong order."], "caution": "The crystal's structure or ground state is in some doubt; see the notes after the results.", "structure": {"cell": {"a": 8.264, "c": 5.633}, "sites": [["Ti", "4d", "1/3", "2/3", 0], ["Ti", "6g", 0.289, 0, 0.25], ["Ag", "2b", 0, 0, 0], ["Sn", "6g", 0.6256, 0, 0.25]], "relaxed_in": "r²SCAN", "starting_structure": "a calculated one from the Materials Project"}, "values": {"mean_charges_e": {"Ti": 1.07, "Ag": -0.83, "Sn": -1.5}, "charges_of_unlike_sites_e": {"Ti1": 0.95, "Ti2": 1.15}, "mean_basin_volumes_Å3": {"Ti": 12.6, "Ag": 20.2, "Sn": 27.8}}, "ground_state": {"method": "r²SCAN", "program": "our DFT code", "energy_above_hull_meV_per_atom": 19, "magnetic_order": "ferromagnetic", "kind_of_order_is_decided_in_this_method": false}, "notes_on_the_results": {"notes": ["The remaining notes are on the crystal's structure and ground state.", "The magnetic order is undecided, since the lowest states are too close to rank with confidence."]}, "run_times": {"this_property": ["Our DFT code, r²SCAN single point with Bader charges, 2 runs (18 atoms, 360 k-points, spin-polarised): 65 s to 2.3 min each on 16 vCPUs (AMD EPYC)."]}}